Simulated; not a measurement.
{"formula": "La3Ni2Sn2", "space_group": "Immm", "property": "plasma frequency and Fermi velocity", "method": {"name": "r²SCAN", "program": "The DFT code and BoltzTraP2 26.3.1", "known_error": "In our tests on 28 metals, its plasma frequencies missed the measured ones by 13% in the median and were mostly too high, most of all in the magnets Fe and FeSn, at 1.7 and 2.6 times the measured."}, "notes": ["BoltzTraP2 interpolated the bands from 1163 irreducible k-points. The sums over the Fermi surface are at 300 K, without spin–orbit coupling. The plasma frequency is Drude's, unscreened. All electrons are taken to have one mean free path λ, which isn't calculated. Correlations that make electrons heavier are left out."], "structure": {"cell": {"a": 4.517, "b": 4.571, "c": 18.201}, "sites": [["La", "2a", 0, 0, 0], ["La", "4j", 0.5, 0, 0.3284], ["Ni", "4i", 0, 0, 0.4355], ["Sn", "4j", 0.5, 0, 0.138]], "relaxed_in": "r²SCAN", "starting_structure": "a calculated one from the Alexandria database"}, "values": {"plasma_frequency_eV": 2.0, "rms_fermi_velocity_1e5_m_per_s": 2.33, "resistivity_times_mean_free_path_1e-16_ohm_m2": 30.2, "lowest_plasma_frequency_eV": 1.35, "highest_plasma_frequency_eV": 2.66, "resistivity_times_mean_free_path_along_best_axis_1e-16_ohm_m2": 17.1, "resistivity_times_mean_free_path_along_worst_axis_1e-16_ohm_m2": 68.6}, "ground_state": {"method": "r²SCAN", "program": "dft", "energy_above_hull_meV_per_atom": 91, "magnetic_order": "none"}, "notes_on_the_results": {"notes": ["The plasma frequency is 2.66 eV along b, 1.77 along a and 1.35 along c, with a root mean square of 2.00. On their own k-mesh, these sums have 0.76 states per eV and atom at the Fermi level.", "The resistivity times λ is 17.1 × 10⁻¹⁶ Ω m² along b, 38.1 along a and 68.6 along c, with a harmonic mean of 30.2."]}, "run_times": {"this_property": ["r²SCAN single point with band energies (7 atoms, 243 k-points, bands at 76 k-points): 22 s on 4 vCPUs (AMD EPYC).", "r²SCAN single point with band energies, 6 runs (7 atoms, 243 k-points): from 10 s (bands at 192 k-points) to 27 s (bands at 1,163 k-points) on 16 vCPUs (AMD EPYC), summing to 1.8 min.", "BoltzTraP2, band interpolation and Boltzmann transport, 4 runs (7 atoms, 8 bands): from 3 s (76 irreducible k-points) to 9 s (1,163 irreducible k-points) on 4 vCPUs (AMD EPYC), summing to 19 s.", "Together these used 31 vCPU-minutes."]}}